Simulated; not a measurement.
{"formula": "YPd6Zn", "space_group": "P4/mmm", "property": "plasma frequency and Fermi velocity", "method": {"name": "r²SCAN", "program": "The DFT code and BoltzTraP2 26.3.1", "known_error": "In our tests on 28 metals, its plasma frequencies missed the measured ones by 13% in the median and were mostly too high, most of all in the magnets Fe and FeSn, at 1.7 and 2.6 times the measured."}, "notes": ["BoltzTraP2 interpolated the bands from 6732 irreducible k-points. The sums over the Fermi surface are at 300 K, without spin–orbit coupling. The plasma frequency is Drude's, unscreened. All electrons are taken to have one mean free path λ, which isn't calculated. Correlations that make electrons heavier are left out."], "values": {"plasma_frequency_eV": 4.12, "rms_fermi_velocity_1e5_m_per_s": 3.35, "resistivity_times_mean_free_path_1e-16_ohm_m2": 11.8, "lowest_plasma_frequency_eV": 3.85, "highest_plasma_frequency_eV": 4.24, "resistivity_times_mean_free_path_along_best_axis_1e-16_ohm_m2": 11.6, "resistivity_times_mean_free_path_along_worst_axis_1e-16_ohm_m2": 12.2}, "structure": {"cell": {"a": 4.029, "c": 7.834}, "sites": [["Y", "1a", 0, 0, 0], ["Pd", "1c", 0.5, 0.5, 0], ["Pd", "1d", 0.5, 0.5, 0.5], ["Pd", "4i", 0, 0.5, 0.2671], ["Zn", "1b", 0, 0, 0.5]], "relaxed_in": "r²SCAN", "starting_structure": "a calculated one from the Alexandria database"}, "ground_state": {"method": "r²SCAN", "program": "dft", "energy_above_hull_meV_per_atom": 38, "magnetic_order": "none"}, "notes_on_the_results": {"notes": ["The plasma frequency is 4.24 eV in the ab plane and 3.85 along c, with a root mean square of 4.12. On their own k-mesh, these sums have 0.92 states per eV and atom at the Fermi level.", "The resistivity times λ is 11.6 × 10⁻¹⁶ Ω m² in the ab plane and 12.2 along c, with a harmonic mean of 11.8."]}, "run_times": {"this_property": ["r²SCAN single point with band energies, 2 runs (8 atoms, 384 k-points): 18 s (bands at 72 k-points) and 20 s (bands at 160 k-points) on 4 vCPUs (AMD EPYC).", "r²SCAN single point with band energies, 16 runs (8 atoms, 384 k-points): from 10 s (bands at 400 k-points) to 19 s (bands at 1,122 k-points) on 16 vCPUs (AMD EPYC), summing to 4.0 min.", "BoltzTraP2, band interpolation and Boltzmann transport, 5 runs (8 atoms): from 7 s (6 bands, 72 irreducible k-points) to 67 s (7 bands, 2,556 irreducible k-points) on 4 vCPUs (AMD EPYC), summing to 1.8 min.", "BoltzTraP2, band interpolation and Boltzmann transport (8 atoms, 7 bands, 6,732 irreducible k-points): 4.3 min on 32 vCPUs (AMD EPYC).", "Together these used 3.5 vCPU-hours."]}}